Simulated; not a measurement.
{"formula": "Nb3Te", "space_group": "Pm-3n", "property": "surface energy and work function", "of": {"face": "(1 1 0)", "terminations": ["Te, with Nb at 0.93 Å beneath it as cut", "Nb, with Nb at 0.93 Å and Nb at 1.86 Å beneath it as cut"]}, "method": {"name": "r²SCAN on a slab", "program": "dft", "known_error": "In our r²SCAN tests, work functions were 0.2 eV too low on average and up to 0.7 (37 faces of 16 crystals), and five elements' mean surface energies within 21% of measurement; compounds' are untested."}, "notes": ["The surface stress is rough: in our test on one face of a metal, it went from 0.8 to 1.9 N/m with the mesh and the thickness.", "The slab's two sides differ, so its energy and stress are their means, and any pair of numbers is in the order of the terminations.", "The slab is bare and stoichiometric. A learned potential (PET-OMat) chose its cut and starting positions, from which r²SCAN relaxed it, with its middle held. A reconstruction may have been missed, and no other thickness was tried.", "The values leave out spin–orbit coupling.", "The remaining notes are on the crystal's structure and ground state.", "The measured crystal that matches it was made under high pressure, and may be only metastable at normal pressure."], "values": {"mean_surface_energy_J_per_m2": 1.64, "work_function_eV": [4.04, 3.51], "mean_tensile_surface_stress_averaged_over_directions_N_per_m": 2.7, "outer_atoms_move_out_from_slab_middle_A": [{"Te": -0.01}, {"Nb": -0.18}]}, "structure": {"cell": {"a": 5.269}, "sites": [["Nb", "6c", 0.25, 0, 0.5], ["Te", "2a", 0, 0, 0]], "relaxed_in": "r²SCAN", "starting_structure": "a measured one from the Crystallography Open Database", "slab": {"atoms": 24, "thickness_A": 11.2, "surface_cell": {"a": 5.27, "b": 7.45, "gamma": 90.0}}}, "ground_state": {"method": "r²SCAN", "program": "dft", "energy_above_hull_meV_per_atom": 29, "magnetic_order": "none"}, "notes_on_the_results": {"notes": ["The cut breaks 30.6 Nb–Te (2.95 Å) and 25.5 Nb–Nb (2.63 to 3.23 Å) bonds per nm², for the two new faces together.", "Another cut of this face gives 1.59 J/m²."]}, "run_times": {"this_property": ["The learned potential PET-OMat, first guess at the structure, which DFT may not use (8 atoms): 7 s on 4 vCPUs (Intel Xeon).", "The learned potential PET-OMat, screening and relaxations of candidate slabs, 3 runs (at most 112 atoms): from 36 s (1 face) to 2.0 min (8 faces) on 16 vCPUs (AMD EPYC), summing to 3.5 min.", "r²SCAN relaxation in a fixed cell, 7 runs (cell with vacuum): from 87 s (24 atoms, 35 k-points, 5 steps) to 18 min (64 atoms, 15 k-points, 6 steps) on 16 vCPUs, summing to 48 min.", "r²SCAN single point, 9 runs: from 31 s (16 atoms, 832 k-points) to 9.9 min (64 atoms, 40 k-points, cell with vacuum) on 16 vCPUs, summing to 29 min.", "r²SCAN single point, 3 runs (8 atoms): from 13 s (1,573 k-points) to 39 s (1,584 k-points) on 4 vCPUs (AMD EPYC), summing to 86 s.", "Together these used 22 vCPU-hours.", "These runs were for 7 cuts of its faces together."]}}